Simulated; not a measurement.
{"material": "amorphous Sb₃₀P₈Te₆₂", "nominal_atomic_percent": {"P": 8.0, "Sb": 30.0, "Te": 62.0}, "how_its_cells_were_made": "A learned potential (a NEP) cooled 6 melts of about 100 atoms (starting temperature 1200 K) at 0.7 to 6.3 K/ps, under 0.3 GPa, and another, PET-MAD, annealed them. VASP, in r²SCAN+rVV10 without spin, then relaxed each glass's atoms and volume at 0 K. The melts were cooled under a load, which was chosen to bring six trial glasses near their measured densities. So fast a quench leaves more disorder than a real glass has, and the composition may really crystallise or unmix.", "remarks": ["Some of these results are doubtful; see the notes after them."], "cell": "Number 4 of 5. One cell's values scatter about the glass's.", "atoms_in_the_cell": {"P": 8, "Sb": 30, "Te": 62}, "structure": {"method": "A learned potential's quench, last relaxed in r²SCAN+rVV10 by our DFT code.", "cubic_cell_side_angstrom": 15.052, "positions_angstrom": {"P": [[9.73, 10.01, 12.7], [5.3, 12.26, 14.68], [11.17, 11.29, 13.84], [7.27, 12.46, 13.59], [8.66, 13.22, 0.12], [12.87, 11.31, 12.32], [7.81, 10.31, 13.77], [6.45, 9.39, 12.3]], "Sb": [[14.25, 9.85, 10.11], [2.55, 5.47, 13.53], [12.72, 13.79, 11.33], [14.2, 10.35, 1.12], [10.31, 7.4, 13.24], [10.14, 1.18, 12.86], [11.92, 7.5, 6.17], [6.44, 6.38, 13.53], [6.7, 0.03, 11.55], [10.77, 4.42, 3.24], [14.69, 6.14, 2.63], [13.17, 6.03, 11.25], [11.75, 1.78, 6.73], [15.02, 13.87, 2.83], [8.63, 10.34, 3.29], [6.33, 10.39, 9.8], [8.46, 8.1, 7.15], [0.46, 2.7, 4.77], [1.09, 13.27, 8.84], [8.65, 0.6, 4.28], [1.3, 10.37, 4.64], [3.56, 0.98, 0.39], [12.07, 11.38, 4.42], [14.18, 2.48, 0.54], [14.68, 2.21, 9.68], [8.16, 13.81, 7.93], [3.13, 8.36, 1.34], [6.15, 2.41, 6.96], [5.08, 9.26, 5.19], [1.42, 6.74, 8.92]], "Te": [[12.5, 5.45, 1.01], [0.54, 7.73, 0.24], [5.49, 13.13, 9.63], [2.25, 4.57, 6.39], [9.52, 7.41, 4.54], [9.16, 3.03, 5.73], [14.65, 3.39, 12.94], [6.72, 3.55, 14.06], [1.31, 3.85, 1.89], [1.73, 11.57, 1.98], [7.6, 10.8, 5.88], [13.03, 0.94, 3.85], [11.13, 10.08, 7.15], [0.67, 7.44, 11.59], [6.51, 2.16, 2.8], [14.85, 11.78, 13.76], [3.7, 11.72, 5.42], [8.36, 6.69, 11.18], [6.31, 4.66, 8.79], [4.74, 3.48, 4.6], [13.39, 8.91, 3.81], [11.78, 1.78, 9.71], [9.76, 13.5, 11.04], [10.06, 5.61, 7.71], [4.34, 6.2, 11.53], [12.29, 14.95, 14.07], [2.62, 3.32, 8.88], [7.5, 12.95, 2.33], [4.19, 14.38, 2.65], [3.87, 1.01, 8.14], [2.23, 0.04, 4.48], [8.07, 1.26, 9.24], [4.44, 5.86, 0.75], [10.95, 1.77, 2.16], [12.39, 12.63, 1.83], [13.41, 12.25, 8.69], [11.59, 9.29, 0.27], [6.3, 8.81, 2.65], [0.7, 14.77, 11.17], [0.11, 8.8, 7.47], [4.11, 14.08, 13.38], [2.36, 2.74, 12.61], [8.04, 4.34, 1.8], [14.49, 12.62, 5.44], [0.85, 0.17, 0.11], [2.71, 7.61, 4.03], [10.26, 4.57, 10.54], [4.44, 10.13, 13.54], [5.79, 6.89, 7.22], [11.89, 8.22, 9.93], [10.8, 3.86, 13.41], [10.66, 14.22, 6.31], [3.64, 9.58, 9.29], [13.29, 4.67, 5.01], [2.15, 11.41, 10.75], [8.69, 7.18, 0.45], [14.08, 5.1, 8.7], [6.42, 14.5, 5.78], [9.69, 10.83, 10.33], [14.74, 0.9, 7.13], [5.48, 2.66, 11.57], [8.08, 0.63, 14.82]]}}, "density": {"method": "The volume that VASP's r²SCAN+rVV10 gave after the learned potential's quench.", "known_error": "It was about 4% under the measured density in 32 chalcogenide glasses and films.", "g_per_cm3": 5.75}, "thermal_conductivity": {"method": "Calculated by the harmonic theory of Allen and Feldman, in r²SCAN+rVV10 without spin, by our plane-wave PAW DFT code. That relaxed the cell's atoms again at its volume, to 0.003 eV/Å, and found its force constants by perturbation theory, at 300 eV and Γ. They were interpolated to 4×4×4 wavevectors. The long-ranged forces of the Born charges are left out in this cell, where the filled and empty levels at that k-point, which may be a defect's, lie within 0.5 eV, and the levels there are smeared by 0.05 eV. A mode's diffusivity sums its couplings to the others by the heat flux, and we gave that sum's delta function a Gaussian's standard deviation of 0.28 meV, which is four spacings of the lower half of the modes. The modes have Bose–Einstein statistics, and the structure is frozen at every temperature. Anharmonicity, the long free paths of sound waves, any electrons' heat and a film's interfaces are left out.", "known_error": "It usually reads low, and it failed its check on changes. For about 35 chalcogenide glasses and films at room temperature, it gave a median of about 0.75 of the measured value, and 0.6 to 1.15 for eight in ten. Most bulk selenides read about 0.7, as did Ge₂Sb₂Te₅, the best-measured film, while one laboratory's films and two Te-rich glasses mostly read high. It followed the changes among bulk Ge–Ga–Se glasses, but among like tellurides it did worse than assuming none. Other temperatures are unchecked, and many such glasses soften or crystallise below 600 K.", "at_300_k_w_per_m_k": 0.164, "along_x_y_and_z_at_300_k_w_per_m_k": [0.166, 0.169, 0.157], "by_temperature_w_per_m_k": {"100 K": 0.153, "150 K": 0.159, "200 K": 0.162, "250 K": 0.163, "300 K": 0.164, "400 K": 0.165, "500 K": 0.165, "600 K": 0.165}}, "notes_on_the_results": {"remarks": ["3 of the 6 melts showed Bragg peaks at first, and ended amorphous only when cooled again, faster.", "1 of the 6 melts ended with crystallites or stacked layers, and is left out."]}, "run_times": ["r²SCAN+rVV10 relaxation, perturbation theory and Allen–Feldman sums in our DFT code (100 atoms): 2,849 s on 16 vCPUs (AMD EPYC)."]}